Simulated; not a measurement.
{"formula": "V3Cr2B6", "space_group": "Cmmm", "property": "Bader charges", "method": {"name": "r²SCAN, with Bader's analysis of the density", "program": "our DFT code", "known_error": "In our tests on over 100 crystals, our DFT code's and VASP's mean charges of an element differed by 0.01 e in the median, and by about 0.3 e at most, in perchlorates, where our DFT code's match a calculation with all the electrons."}, "notes": ["Sites are numbered by element in the order of the structure's list, and are given only where an element's atoms differ by 0.05 e or more.", "A Bader charge is not an oxidation state: in a salt it's usually smaller, and in an alloy it also counts how the atoms share the space.", "Our own script averages the atoms' charges, and gives any maximum of the density on a bond between two like atoms of a non-metal or metalloid to those atoms.", "Electrons between the atoms, as in an electride, count as an atom's unless the density has a maximum there.", "The remaining notes are on the crystal's structure and ground state.", "r²SCAN puts the magnetic metals Cr, Fe and Co too low in energy beside many of their compounds, so one that has been made can seem unstable, most of all where that element is among its competing phases."], "structure": {"cell": {"a": 2.948, "b": 20.958, "c": 2.972}, "sites": [["V", "2a", 0, 0, 0], ["V", "4j", 0, 0.1939, 0.5], ["Cr", "4i", 0, 0.3831, 0], ["B", "4i", 0, 0.2741, 0], ["B", "4j", 0, 0.0858, 0.5], ["B", "4j", 0, 0.4587, 0.5]], "relaxed_in": "r²SCAN", "starting_structure": "a calculated one, made by putting other elements into a structure from the Materials Project or the Crystallography Open Database and relaxing it with the learned potential PET-OMat"}, "values": {"mean_charges_e": {"V": 1.22, "Cr": 0.73, "B": -0.86}, "charges_of_unlike_sites_e": {"V1": 1.32, "V2": 1.17, "B1": -1.03, "B2": -0.8, "B3": -0.73}, "mean_basin_volumes_Å3": {"V": 8.2, "Cr": 9.2, "B": 8.1}}, "ground_state": {"method": "r²SCAN", "program": "our DFT code", "energy_above_hull_meV_per_atom": 16, "magnetic_order": "none"}, "run_times": {"this_property": ["Our DFT code, r²SCAN single point with Bader charges (11 atoms, 1,040 k-points): 38 s on 4 vCPUs (AMD EPYC)."]}}